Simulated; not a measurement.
{"material": "amorphous Sb₅₅Ge₁₀Te₂₆Se₉", "family": "selector and phase-change alloys", "design": {"base": "Sb", "second": "Se", "second_percent": 9, "third": "Te", "third_percent": 26, "fourth": "Ge", "fourth_percent": 10}, "nominal_atomic_percent": {"Ge": 10.0, "Sb": 55.0, "Se": 9.0, "Te": 26.0}, "method": "One cell of this glass, which learned potentials quenched from the melt and DFT then relaxed. One cell's values scatter about the glass's. The melts were cooled under a load, which was chosen to bring six trial glasses near their measured densities. So fast a quench leaves more disorder than a real glass has, and the composition may really crystallise or unmix. VASP then calculated the cells in r²SCAN+rVV10 at one k-point, without spin. A cell counts as relaxed if no force is over 0.15 eV/Å. A learned potential proposes how the ions follow a strain or a field, and directions in which it slides are pinned. That can leave one cell's modulus a fifth too high. The moduli are Voigt's averages, an upper bound. Neighbours are counted within 0.4 Å of the sum of their covalent radii but not across four-membered rings, and their means are over the atoms. The mean bond length averages each kind of bond's median. The formation energy is from the elements' crystals and molecules, whose runs had their own cutoff and k-meshes, with no correction. The electrons' responses are plain r²SCAN's. The spectrum is of independent electrons on a finer mesh, with the empty bands raised by HSE06's shift. Tauc's line is fitted where α is 100,000 to 400,000 per cm. The index is at 1550 nm, from that spectrum alone. The index leaves out the defects' absorption, below the Tauc gap or under 0.25 eV in r²SCAN. A nearly gapless cell's index can be a fifth from the others'.", "check_against_measurements": {"summary": "Against measurements on chalcogenide films and glasses, this method's mean error, and its root-mean-square error in a change, were: density 3% low and 4% (32 cases, and 1 with no value); Young's modulus 14% low and 20% (32 cases); index 7% high and 11% (18 cases); dielectric constant κ 4% high and 24% (8 cases, and 2 with no value); Tauc gap 22% low and 29% (27 cases). Over amorphous materials of all sorts, they were 1% high and 2% for 50 bond lengths, and 1% high and 13% for 53 coordination numbers. Between like materials the Tauc gap did no better than predicting no change. There were too few cases to judge dielectric constant κ. No formation energy or thermal conductivity was compared.", "properties": {"density": {"bar": "met", "least_change_taken_as_resolved": "10%"}, "Young's modulus": {"bar": "missed, with an error in a change of 20%, against a bar of 13% and 44% for predicting no change", "least_change_taken_as_resolved": "22%"}, "refractive index": {"bar": "missed, with an error in a change of 11%, against a bar of 3.5% and 22% for predicting no change", "least_change_taken_as_resolved": "13%"}, "mean bond length": {"bar": "missed, with an error in a change of 2.7% among films, against a bar of 2% and 22% for predicting no change", "least_change_taken_as_resolved": "4%"}, "mean coordination number": {"bar": "missed, with an error in a change of 13% (15% among films), against a bar of 10% and 69% for predicting no change", "least_change_taken_as_resolved": "17%"}}, "failed": {"Tauc gap, between like materials": "an error in a change of 29%, against a bar of 9% and 24% for predicting no change"}}, "atoms_in_the_cell": {"Ge": 10, "Sb": 54, "Se": 9, "Te": 26}, "density_g_per_cm3": 5.877, "youngs_modulus_gpa": 30.109, "mean_coordination": 2.889, "mean_bond_length_angstrom": 2.816, "formation_energy_ev_per_atom": 0.047, "bulk_modulus_gpa": 21.705, "shear_modulus_gpa": 11.865, "failures": [], "structure_from_the_learned_potential": {"cubic_cell_side_angstrom": 14.545, "positions_angstrom": {"Ge": [[8.11, 11.685, 3.994], [0.091, 8.065, 12.027], [8.301, 6.672, 0.971], [2.383, 7.12, 6.366], [11.885, 13.874, 3.576], [0.794, 11.661, 12.605], [12.413, 4.804, 12.555], [7.2, 12.885, 2.068], [9.201, 12.508, 11.103], [12.612, 7.857, 5.979]], "Sb": [[3.424, 8.812, 13.474], [11.094, 1.202, 7.299], [13.278, 12.403, 6.714], [6.312, 8.701, 6.807], [2.521, 14.363, 0.804], [14.27, 3.117, 13.507], [11.162, 13.169, 8.571], [3.878, 12.421, 13.786], [4.841, 6.387, 5.69], [1.798, 0.329, 8.213], [5.132, 4.232, 7.738], [6.793, 1.521, 4.402], [11.285, 12.708, 14.248], [13.563, 0.437, 5.421], [4.389, 10.077, 3.134], [2.774, 10.537, 11.174], [9.449, 9.563, 13.097], [4.236, 4.39, 11.585], [11.119, 8.387, 10.207], [8.49, 3.778, 6.318], [10.771, 11.459, 4.139], [1.232, 8.05, 2.912], [8.986, 14.34, 0.703], [6.445, 3.681, 2.368], [13.3, 13.984, 1.354], [5.748, 14.065, 12.409], [8.398, 9.284, 1.187], [10.82, 6.18, 14.419], [3.937, 4.913, 3.271], [4.632, 0.099, 7.654], [12.1, 9.042, 14.216], [11.826, 0.578, 12.683], [0.756, 14.326, 13.007], [14.341, 6.715, 0.794], [9.965, 10.445, 7.139], [10.741, 3.588, 10.804], [12.885, 2.492, 9.156], [10.822, 5.837, 8.958], [13.214, 13.856, 10.472], [4.604, 12.531, 5.587], [7.793, 3.566, 12.675], [2.744, 0.714, 10.995], [1.013, 12.392, 2.395], [1.65, 3.372, 10.632], [12.998, 4.857, 7.311], [6.458, 1.654, 14.389], [5.848, 10.963, 0.801], [6.177, 5.704, 14.169], [12.878, 2.656, 1.455], [1.828, 6.47, 8.924], [1.712, 4.543, 0.662], [6.988, 9.263, 4.039], [4.147, 10.47, 7.549], [11.12, 9.056, 2.454]], "Se": [[12.392, 9.57, 7.865], [4.55, 2.058, 5.685], [1.067, 8.949, 9.814], [5.494, 14.399, 2.811], [7.682, 12.39, 13.098], [7.608, 13.43, 9.449], [2.126, 6.703, 12.704], [13.498, 6.168, 10.863], [8.723, 1.957, 8.114]], "Te": [[0.917, 2.618, 2.605], [8.129, 5.953, 8.066], [9.777, 3.372, 0.15], [9.952, 8.079, 5.43], [6.007, 8.028, 12.525], [1.632, 14.155, 4.678], [4.253, 7.319, 1.776], [1.916, 9.618, 5.908], [13.61, 9.61, 4.062], [4.611, 6.605, 9.435], [5.683, 2.411, 10.151], [2.262, 3.597, 7.803], [7.418, 12.86, 6.16], [0.893, 5.836, 4.67], [8.599, 9.507, 9.483], [9.383, 0.702, 11.375], [9.949, 1.018, 3.174], [12.364, 5.521, 2.389], [3.782, 2.44, 13.838], [0.998, 12.212, 8.426], [5.373, 12.226, 9.835], [8.174, 5.677, 3.369], [0.669, 10.255, 0.248], [12.968, 11.222, 11.584], [11.192, 4.037, 5.339], [9.249, 6.875, 12.01]]}}, "structure_relaxed_by_dft": {"cubic_cell_side_angstrom": 14.738, "positions_angstrom": {"Ge": [[8.126, 11.828, 4.014], [0.16, 8.136, 12.201], [8.486, 6.723, 1.029], [2.224, 7.3, 6.465], [11.956, 14.1, 3.62], [0.895, 11.76, 12.749], [12.664, 4.914, 12.695], [7.253, 13.065, 2.078], [9.337, 12.64, 11.218], [12.724, 7.979, 6.032]], "Sb": [[3.629, 8.89, 13.522], [11.126, 1.021, 7.451], [13.492, 12.667, 6.796], [6.209, 8.902, 6.824], [2.577, 14.468, 0.743], [14.52, 3.152, 13.631], [11.386, 13.231, 8.765], [4.041, 12.591, 13.894], [4.734, 6.55, 5.904], [1.824, 0.351, 8.301], [5.262, 4.351, 8.025], [6.819, 1.517, 4.492], [11.317, 12.846, 14.507], [13.66, 0.528, 5.474], [4.407, 10.213, 3.027], [2.871, 10.646, 11.265], [9.735, 9.765, 13.423], [4.236, 4.444, 11.845], [11.358, 8.371, 10.32], [8.655, 3.769, 6.407], [10.826, 11.693, 4.237], [1.098, 8.122, 3.043], [9.059, 14.515, 0.707], [6.453, 3.833, 2.548], [13.386, 14.15, 1.354], [5.971, 14.274, 12.554], [8.524, 9.382, 1.213], [10.986, 6.224, 14.608], [4.054, 5.278, 3.401], [4.685, 0.12, 7.701], [12.461, 9.154, 14.465], [11.796, 0.534, 12.932], [0.836, 14.468, 13.112], [14.453, 6.858, 0.846], [10.121, 10.588, 7.263], [10.958, 3.585, 10.991], [12.991, 2.371, 9.238], [10.972, 5.798, 9.123], [13.322, 14.018, 10.797], [4.54, 12.754, 5.696], [7.865, 3.662, 12.946], [2.829, 0.67, 11.11], [0.916, 12.622, 2.359], [1.705, 3.307, 10.805], [13.087, 4.765, 7.449], [6.536, 1.637, 14.583], [5.955, 11.135, 0.746], [6.314, 5.755, 14.453], [13.261, 2.606, 1.471], [1.854, 6.604, 9.049], [1.708, 4.683, 0.502], [6.957, 9.385, 4.081], [4.069, 10.698, 7.676], [11.302, 9.377, 2.466]], "Se": [[12.528, 9.708, 7.931], [4.605, 2.052, 5.804], [1.078, 9.07, 10.029], [5.557, 14.61, 2.84], [7.77, 12.432, 13.175], [7.723, 13.334, 9.461], [2.229, 6.803, 12.787], [13.778, 6.258, 10.986], [8.801, 1.914, 8.218]], "Te": [[1.144, 2.722, 2.511], [8.362, 6.033, 8.077], [10.01, 3.468, 0.085], [10.097, 8.301, 5.359], [6.191, 8.0, 12.641], [1.509, 14.499, 4.67], [4.16, 7.59, 1.712], [1.759, 9.797, 5.975], [13.751, 9.795, 4.134], [4.65, 6.765, 9.575], [5.78, 2.585, 10.35], [2.406, 3.711, 7.996], [7.373, 13.082, 6.133], [0.753, 5.898, 4.78], [8.829, 9.39, 9.511], [9.413, 0.618, 11.513], [10.072, 1.108, 3.058], [12.541, 5.516, 2.375], [3.861, 2.503, 14.013], [0.995, 12.454, 8.551], [5.485, 12.172, 9.955], [8.366, 5.67, 3.441], [0.917, 10.426, 0.269], [13.156, 11.383, 11.928], [11.339, 3.961, 5.413], [9.441, 7.108, 12.237]]}}, "run_times": ["melt and quench on a learned NEP in LAMMPS, and an anneal on PET-MAD-S 1.6, 6 runs (99 to 101 atoms): 623 to 1,812 s each on 4 vCPUs (AMD EPYC, Intel Xeon).", "r²SCAN+rVV10 relaxation in VASP, 6 runs (99 to 101 atoms): 607 to 1,502 s each on 16 vCPUs (AMD EPYC, Intel Xeon).", "r²SCAN response to a field in VASP, with no result, 3 runs: 62 to 108 s each on 16 vCPUs (AMD EPYC, Intel Xeon).", "r²SCAN+rVV10 elastic constants in VASP, 6 runs (99 to 101 atoms): 702 to 1,425 s each on 16 vCPUs (AMD EPYC, Intel Xeon).", "HSE06 levels in VASP, 4 runs (99 to 101 atoms): 182 to 249 s each on 16 vCPUs (AMD EPYC, Intel Xeon).", "r²SCAN optical spectrum in VASP, 4 runs (99 to 101 atoms): 414 to 837 s each on 16 vCPUs (AMD EPYC, Intel Xeon).", "r²SCAN response to a field in VASP (99 atoms): 7,025 s on 16 vCPUs (Intel Xeon).", "r²SCAN+rVV10 force constants in VASP (99 atoms): 1,148 s on 16 vCPUs (Intel Xeon)."]}